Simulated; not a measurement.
{"formula": "CdZnTe2", "space_group": "I-42d", "property": "electronic permittivity and Born charges", "method": {"name": "HSE06 perturbation theory, with the ions held, on the structure from r²SCAN+rVV10", "program": "our DFT code", "known_error": "In our tests of HSE06 on 19 crystals without moments, the electronic permittivity was typically 2% from the measured one, and at worst 35% too low."}, "notes": ["The structure's stability wasn't tested in HSE06.", "The values leave out spin–orbit coupling.", "The remaining notes are on the crystal's structure and ground state.", "Only estimates put some other structures of this formula higher, so one may still be lower. They rest partly on a stored DFT result in VASP's r²SCAN+rVV10, shifted by a fit to the scale of our DFT code's r²SCAN+rVV10, and partly on a structure that a learned potential relaxed, and DFT didn't.", "The gap in r²SCAN+rVV10 is typically 20 to 30% too narrow, by our tests.", "With spin–orbit coupling a gap in r²SCAN+rVV10 is usually too narrow, so it needn't be nearer the real one than the gap without."], "caution": "Some of these results are doubtful; see the notes after them.", "structure": {"cell": {"a": 6.321, "c": 12.481}, "sites": [["Cd", "4a", 0, 0, 0], ["Zn", "4b", 0, 0, 0.5], ["Te", "8d", 0.2745, 0.25, 0.125]], "relaxed_in": "r²SCAN+rVV10", "starting_structure": "a calculated one from the Materials Project"}, "values": {"electronic_permittivity": null, "refractive_index": null, "principal_refractive_indices": null, "birefringence": null, "reflectance_below_the_gap": null, "electronic_polarisability_Å3_per_formula_unit": null, "electronic_permittivity_tensor": null, "born_charges_e": null}, "ground_state": {"method": "r²SCAN+rVV10", "program": "our DFT code", "energy_above_hull_meV_per_atom": 4, "magnetic_order": "none"}, "notes_on_the_results": {"notes": ["The numbers that follow are only as calculated, and are too unsure to count as results. The response to a field didn't converge with the k-points of our usual mesh, and a run on a finer one gave no result.", "Electronic permittivity ε∞, with the ions held: 6.91 in the plane of a and b and 6.81 along c, with a mean of 6.88. Well below the gap and above the vibrations, the mean gives a refractive index of 2.622, and the birefringence is 0.020, with the lower index for a field along c.", "Born charges in e, as means over directions: Cd +2.18, Zn +2.07, Te −2.12.", "Where the gap without exact exchange is narrow or closed, as it is here, HSE06's electronic permittivity can be far off."]}, "run_times": {"this_property": ["Our DFT code, HSE06 single point (8 atoms, 32 k-points): 28 s on 16 vCPUs (AMD EPYC).", "Our DFT code, HSE06 DFPT permittivity and Born charges with their ground state (8 atoms, 32 k-points): 10 min on 16 vCPUs (AMD EPYC).", "Our DFT code, r²SCAN DFPT permittivity and Born charges with their ground state (8 atoms, 32 k-points): 3.2 min on 4 vCPUs (AMD EPYC).", "Our DFT code, r²SCAN DFPT permittivity and Born charges with their ground state (8 atoms, 5×5×5 k-mesh, 10×10×10 k-mesh for the field's response in a reduced basis): 6.0 min on 16 vCPUs (AMD EPYC).", "Our DFT code, HSE06 DFPT permittivity and Born charges with their ground state, unfinished (8 atoms, 147 k-points): 5.0 h on 16 vCPUs (AMD EPYC).", "Together these used 85 vCPU-hours."]}}